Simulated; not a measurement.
{"formula": "La5Cu2Zn", "space_group": "I4/mcm", "property": "plasma frequency and Fermi velocity", "method": {"name": "r²SCAN", "program": "The DFT code and BoltzTraP2 26.3.1", "known_error": "In our tests on 28 metals, its plasma frequencies missed the measured ones by 13% in the median and were mostly too high, most of all in the magnets Fe and FeSn, at 1.7 and 2.6 times the measured."}, "notes": ["BoltzTraP2 interpolated the bands from 834 irreducible k-points. The sums over the Fermi surface are at 300 K, without spin–orbit coupling. The plasma frequency is Drude's, unscreened. All electrons are taken to have one mean free path λ, which isn't calculated. Correlations that make electrons heavier are left out.", "These are the figures of the magnetic order that is given, and can change much with that order."], "caution": "The crystal's structure or ground state is in some doubt; see the notes after the results.", "structure": {"cell": {"a": 8.369, "c": 12.69}, "sites": [["La", "4c", 0, 0, 0], ["La", "16l", 0.1597, 0.6597, 0.1459], ["Cu", "8h", 0.3775, 0.8775, 0], ["Zn", "4a", 0, 0, 0.25]], "relaxed_in": "r²SCAN", "starting_structure": "a calculated one from the Alexandria database"}, "values": {"plasma_frequency_eV": 2.26, "rms_fermi_velocity_1e5_m_per_s": 2.37, "resistivity_times_mean_free_path_1e-16_ohm_m2": 25.1, "lowest_plasma_frequency_eV": 2.21, "highest_plasma_frequency_eV": 2.36, "resistivity_times_mean_free_path_along_best_axis_1e-16_ohm_m2": 24.5, "resistivity_times_mean_free_path_along_worst_axis_1e-16_ohm_m2": 25.5, "spin_polarisation_of_current_percent": -10}, "ground_state": {"method": "r²SCAN", "program": "dft", "energy_above_hull_meV_per_atom": 33, "magnetic_order": "ferromagnetic", "kind_of_order_is_decided_in_this_method": false}, "notes_on_the_results": {"notes": ["The plasma frequency is 2.21 eV in the ab plane and 2.36 along c, with a root mean square of 2.26.", "The resistivity times λ is 25.5 × 10⁻¹⁶ Ω m² in the ab plane and 24.5 along c, with a harmonic mean of 25.1.", "The mean plasma frequency is 1.52 eV for the majority spin and 1.68 eV for the minority spin, which add in squares. In these sums the two spins have 0.48 and 0.49 states per eV and atom, with root-mean-square velocities of 2.25 and 2.48 × 10⁵ m/s. With one relaxation time, the current's spin polarisation is 10%, in favour of the minority spin.", "The remaining notes are on the crystal's structure and ground state.", "The magnetic order is undecided, since a rougher run with opposed spins, which are slight within the atomic spheres, ended near or below parallel spins and wasn't followed up. DFT often gives a metal weak moments that the real one lacks, so this one's may not be real."]}, "run_times": {"this_property": ["r²SCAN single point with band energies, 10 runs (16 atoms, 200 k-points, spin-polarised): from 77 s (bands at 27 k-points) to 6.5 min (bands at 320 k-points) on 16 vCPUs, summing to 36 min.", "BoltzTraP2, band interpolation and Boltzmann transport, 5 runs (16 atoms): from 5 s (21 bands, 27 irreducible k-points) to 14 s (22 bands, 834 irreducible k-points) on 4 vCPUs (AMD EPYC), summing to 36 s.", "Together these used 9.7 vCPU-hours."]}}